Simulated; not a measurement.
{"formula": "MoFe3", "space_group": "P4/mmm", "property": "electric field gradients and quadrupole couplings", "method": {"name": "r²SCAN", "program": "dft", "known_error": "In our tests on 74 crystals, none a known magnet or with a U, 83 quadrupole couplings lay typically 10% from the measured ones, but small ones can be far off, and in four salts with nearly degenerate d orbitals Fe's Mössbauer splittings were mostly 1.6 to 3 times too large."}, "notes": ["The gradients are for atoms at rest. Vzz is the tensor's principal value of largest size. A coupling is the size of eQVzz/h, for the isotope's tabulated quadrupole moment Q (Stone, IAEA, INDC(NDS)-0833, 2021). A site's number counts its element's sites in the structure's order.", "The gradients are those of the magnetic state, whose order, uneven filling of the orbitals or slight distortion can give a site a gradient or an asymmetry that the structure's symmetry forbids. Where it makes a site's atoms differ, the largest is given. An NQR line leaves out the hyperfine field of that order, which would split it.", "The remaining notes are on the crystal's structure and ground state.", "r²SCAN puts the magnetic metals Cr, Fe and Co too low in energy beside many of their compounds, so one that has been made can seem unstable, most of all where that element is among its competing phases.", "r²SCAN can give a metal moments that are too large, or that the real one lacks, and can choose the wrong order."], "caution": "Some of these results are doubtful; see the notes after them.", "structure": {"cell": {"a": 2.902, "c": 5.988}, "sites": [["Mo", "1a", 0, 0, 0], ["Fe", "1b", 0, 0, 0.5], ["Fe", "2h", 0.5, 0.5, 0.2661]], "relaxed_in": "r²SCAN", "starting_structure": "a calculated one from the Alexandria database"}, "values": {"sites": {"Mo": {"Vzz_1e21_V_per_m2": 2.66, "asymmetry": 0.0, "Vzz_axis": "along c", "isotope": "95Mo", "quadrupole_coupling_size_MHz": 1.42, "highest_NQR_line_MHz": 0.425}, "Fe1": {"Vzz_1e21_V_per_m2": 0.29, "asymmetry": 0.0}, "Fe2": {"Vzz_1e21_V_per_m2": -0.39, "asymmetry": 0.0}}}, "ground_state": {"method": "r²SCAN", "program": "dft", "energy_above_hull_meV_per_atom": 99, "magnetic_order": "ferromagnetic"}, "notes_on_the_results": {"notes": ["By Löwdin's projections, Mo's d orbitals hold 5.44 electrons, and dxy + dx²−y² − (dxz + dyz)/2 − dz² is +0.10, with z along the axis of Vzz. These counts move charge from anions to cations, so they compare only between sites with like neighbours, and to about 0.03 electron. A positive imbalance makes Vzz more positive, but uneven p orbitals, which aren't counted, often outweigh it.", "At Fe1 and Fe2, a coarser mesh of k-points may change the gradient by up to a quarter, or by 0.04 × 10²¹ V/m² where it is small."]}, "run_times": {"this_property": ["r²SCAN single point with electric field gradients, 2 runs (4 atoms, spin-polarised): 74 s (7,938 k-points) and 1.8 min (18,772 k-points) on 16 vCPUs (Intel Xeon).", "r²SCAN single point (4 atoms, 4,096 k-points, spin-polarised): 2.2 min on 4 vCPUs (Intel Xeon).", "Together these used 56 vCPU-minutes."]}}